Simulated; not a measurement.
{"formula": "HgGe2S2", "space_group": "R-3m", "property": "spin–orbit splittings at the band edges", "method": {"name": "r²SCAN with spin–orbit coupling", "program": "dft", "known_error": "In our tests on 11 semiconductors with no atom heavier than tellurium, r²SCAN's split-off energies were typically 5% under the measured ones (in Carrier and Wei, arXiv:cond-mat/0403409), while its gaps are usually too narrow, and its spin splittings have had only one test against measurement (Sakano et al., arXiv:1205.3005)."}, "notes": ["The bands, and so the gap, were made self-consistent with spin–orbit coupling, with no atom moved.", "The crystal has an inversion, which with time reversal keeps every level twofold, so no band's spins are split.", "Coordinates of k are in the reciprocal axes of the conventional cell."], "caution": "The crystal's structure or ground state is in some doubt; see the notes after the results.", "structure": {"cell": {"a": 3.584, "c": 31.254}, "sites": [["Hg", "3a", 0, 0, 0], ["Ge", "6c", 0, 0, 0.1985], ["S", "6c", 0, 0, 0.4283]], "relaxed_in": "r²SCAN+rVV10", "starting_structure": "a calculated one from the Alexandria database"}, "values": {"r²SCAN_gap_without_the_coupling_eV": 0.31, "r²SCAN_gap_with_the_coupling_eV": 0.29, "valence_top_at": "near k = (0.04, 0.04, 1.5)", "conduction_bottom_at": "zone-boundary point k = (0, 0.5, 1)", "valence_spin_splitting_meV": 0, "valence_spin_splitting_coefficient_α_eV_Å": 0, "conduction_spin_splitting_meV": 0, "conduction_spin_splitting_coefficient_α_eV_Å": 0}, "ground_state": {"method": "r²SCAN+rVV10", "program": "dft", "energy_above_hull_meV_per_atom": 58, "magnetic_order": "none"}, "notes_on_the_results": {"notes": ["Without the coupling, neither edge is a threefold level that lies clear of the other bands, so no split-off energy is given.", "The remaining notes are on the crystal's structure and ground state.", "In r²SCAN+rVV10, a gap as narrow as this crystal's is often half the real one, or less."]}, "run_times": {"this_property": ["r²SCAN single point, 2 runs (5 atoms): 5 s (100 k-points) and 8 s (432 k-points) on 4 vCPUs (Intel Xeon).", "r²SCAN single point with band energies, 4 runs (5 atoms, 196 k-points): from 6 s (bands at 15 k-points) to 11 s (bands at 112 k-points) on 4 vCPUs (Intel Xeon), summing to 30 s.", "r²SCAN+SOC single point with band energies (5 atoms, 128 k-points, with a search for the band edges over many further k-points): 7 s on 16 vCPUs (Intel Xeon).", "Together these used 4.7 vCPU-minutes."]}}